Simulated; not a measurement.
{"formula": "CsLiThS3", "space_group": "Cmcm", "property": "electric field gradients and quadrupole couplings", "method": {"name": "r²SCAN+rVV10", "program": "dft", "known_error": "In our tests on 74 crystals, 83 quadrupole couplings of various elements lay typically 10% from the measured ones, and within 25% four times in five, though small ones can be far off."}, "notes": ["The gradients are for atoms at rest. Vzz is the tensor's principal value of largest size. A coupling is the size of eQVzz/h, for the isotope's tabulated quadrupole moment Q (Stone, IAEA, INDC(NDS)-0833, 2021). A site's number counts its element's sites in the structure's order.", "Spin–orbit coupling is left out, which can move the gradients at and beside Th. In our tests it moved some heavy elements' by next to nothing, and Bi's in Bi₂Se₃ by over half.", "We haven't compared a gradient at Th with measurement, so the known error doesn't cover it.", "The remaining notes are on the crystal's structure and ground state.", "The gap in r²SCAN+rVV10 is typically 20 to 30% too narrow, by our tests."], "caution": "Some of these results are doubtful; see the notes after them.", "structure": {"cell": {"a": 4.203, "b": 14.826, "c": 10.838}, "sites": [["Cs", "4c", 0, 0.2617, 0.25], ["Li", "4c", 0, 0.5407, 0.25], ["Th", "4a", 0, 0, 0], ["S", "4c", 0, 0.9544, 0.25], ["S", "8f", 0, 0.3824, 0.5534]], "relaxed_in": "r²SCAN+rVV10", "starting_structure": "a calculated one from the Open Quantum Materials Database"}, "values": {"sites": {"Cs": {"Vzz_1e21_V_per_m2": 5.99, "asymmetry": 0.1, "isotope": "133Cs", "quadrupole_coupling_size_MHz": 0.496, "highest_NQR_line_MHz": 0.106}, "Li": {"Vzz_1e21_V_per_m2": 0.061, "asymmetry": 0.94, "Vzz_axis": "along b", "isotope": "7Li", "quadrupole_coupling_size_MHz": 0.059, "highest_NQR_line_MHz": 0.033}, "Th": {"Vzz_1e21_V_per_m2": 17.9, "asymmetry": 0.95, "isotope": "229Th", "quadrupole_coupling_size_MHz": 1348, "highest_NQR_line_MHz": 360}, "S1": {"Vzz_1e21_V_per_m2": -0.92, "asymmetry": 0.5, "isotope": "33S", "quadrupole_coupling_size_MHz": 1.54, "highest_NQR_line_MHz": 0.801}, "S2": {"Vzz_1e21_V_per_m2": 1.54, "asymmetry": 0.05, "isotope": "33S", "quadrupole_coupling_size_MHz": 2.58, "highest_NQR_line_MHz": 1.29}}}, "ground_state": {"method": "r²SCAN+rVV10", "program": "dft", "energy_above_hull_meV_per_atom": 0, "magnetic_order": "none"}, "notes_on_the_results": {"notes": ["Where the asymmetry is near 1, Vzz's sign and axis say little."]}, "run_times": {"this_property": ["r²SCAN+rVV10 single point with electric field gradients (12 atoms, 120 k-points): 44 s on 4 vCPUs (Intel Xeon)."]}}